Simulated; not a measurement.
{"formula": "Sc5HfN5", "space_group": "C2/m", "property": "Bader charges", "method": {"name": "r²SCAN, with Bader's analysis of the density", "program": "our DFT code", "known_error": "In our tests on over 100 crystals, our DFT code's and VASP's mean charges of an element differed by 0.01 e in the median, and by about 0.3 e at most, in perchlorates, where our DFT code's match a calculation with all the electrons."}, "notes": ["Sites are numbered by element in the order of the structure's list, and are given only where an element's atoms differ by 0.05 e or more.", "A Bader charge is not an oxidation state: in a salt it's usually smaller, and in an alloy it also counts how the atoms share the space.", "Our own script averages the atoms' charges, and gives any maximum of the density on a bond between two like atoms of a non-metal or metalloid to those atoms.", "Electrons between the atoms, as in an electride, count as an atom's unless the density has a maximum there.", "The values leave out spin–orbit coupling."], "values": {"mean_charges_e": {"Sc": 1.65, "Hf": 2.22, "N": -1.97}, "charges_of_unlike_sites_e": {"Sc1": 1.5, "Sc2": 1.71, "Sc3": 1.67}, "mean_basin_volumes_Å3": {"Sc": 10.3, "Hf": 10.9, "N": 14.0}, "electrons_outside_the_atoms_per_formula_unit": 0.64}, "structure": {"cell": {"a": 10.115, "b": 4.501, "c": 6.381, "beta": 108.59}, "sites": [["Sc", "2a", 0, 0, 0], ["Sc", "4i", 0.3229, 0, 0.1695], ["Sc", "4i", 0.3295, 0, 0.657], ["Hf", "2c", 0, 0, 0.5], ["N", "2d", 0, 0.5, 0.5], ["N", "4i", 0.1642, 0, 0.3331], ["N", "4i", 0.1649, 0, 0.8318]], "relaxed_in": "r²SCAN", "starting_structure": "a calculated one from the Alexandria database"}, "ground_state": {"method": "r²SCAN", "program": "our DFT code", "energy_above_hull_meV_per_atom": 28, "magnetic_order": "none"}, "notes_on_the_results": {"notes": ["The density has maxima away from the nuclei, whose 0.64 electrons per formula unit belong to no atom.", "The basins leave out 4% of the cell, where the density is under 0.001 electrons per bohr³ or belongs to no atom."]}, "run_times": {"this_property": ["Our DFT code, r²SCAN single point with Bader charges (11 atoms, 672 k-points): 10 s on 16 vCPUs (AMD EPYC)."]}}